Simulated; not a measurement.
{"formula": "InSb", "space_group": "F-43m", "property": "point defect", "of": {"defect": "Sb vacancy"}, "method": {"name": "DD-RSH-CAM supercell at one k-point, with the atoms relaxed from where r²SCAN+rVV10 left them after a search in PBEsol, and corrected for its size, with r²SCAN+rVV10's changes of energy in a larger supercell of 128 atoms", "program": "VASP 6.6.1, with our DFT code for the band gap and the permittivities, and pydefect 0.10.1 for the correction", "known_error": "Seven anion vacancies' levels were 0.2 eV from measured ones on average; those tests had no larger supercell and no relaxation in the hybrid."}, "notes": ["Those differ slightly, which adds to the error of any difference between the runs, and can by itself fail a check.", "Charges from +3 to −3 were calculated, in a supercell of 54 atoms whose images lie 13.8 Å apart. There, at one mean-value k-point, away from Γ, VASP relaxed 19 defect structures with PBEsol, and then, with r²SCAN+rVV10, the best at each charge that the defect held. A relaxation stops, often at its first step in the second functional, once it is predicted to gain under 4 meV more in the first or 8 meV in the second, and that gain is counted. One that runs out of steps may have up to 50 meV left. The size correction (after Kumagai and Oba) uses a static permittivity of 16.0, from our DFT code's perturbation theory with r²SCAN. That functional gives this crystal a direct gap of only 0.12 eV, so the permittivity is a rough one, from a coarse k-mesh that avoids the points of high symmetry.", "The remaining notes are on the crystal's structure and ground state.", "With spin–orbit coupling a gap in r²SCAN+rVV10 is usually too narrow, so it needn't be nearer the real one than the gap without."], "caution": "Some of these results are doubtful; see the notes after them.", "structure": {"cell": {"a": 6.521}, "sites": [["In", "4a", 0, 0, 0], ["Sb", "4c", 0.25, 0.25, 0.25]], "relaxed_in": "r²SCAN+rVV10", "starting_structure": "a measured one from the Crystallography Open Database"}, "values": {"host_band_gap_eV": 0.4, "stable_charges": [1, 0], "further_charges_may_be_stable": true, "transition_levels": [{"charges": "+1/0", "above_valence_band_eV": null, "below_conduction_band_eV": null}]}, "ground_state": {"method": "r²SCAN+rVV10", "program": "our DFT code", "energy_above_hull_meV_per_atom": 0, "magnetic_order": "none"}, "notes_on_the_results": {"notes": ["VASP then relaxed the perfect cell and six of the defect's structures in DD-RSH-CAM, on the same lattice but without dispersion forces. The perfect cell's atoms hardly moved. The valence-band top is the perfect cell's highest level, moved by r²SCAN's step from its k-point to the true top, and the gap of 0.4 eV is DD-RSH-CAM's by our DFT code. Spin–orbit coupling is left out, and may narrow that gap by up to a few tenths of an eV. DD-RSH-CAM's share of exact exchange falls from 100% at short range to 6% at long range, which is the inverse of the crystal's electronic permittivity, and is half way between at 0.4 Å.", "With r²SCAN+rVV10, VASP also relaxed the states that are stable or nearly so in a larger supercell, of 128 atoms whose images lie 18.4 Å apart, and corrected them likewise. That changed their energies by +0.01 eV at +1, +0.01 eV at 0, +0.34 eV at −1 and +0.02 eV at −2. DD-RSH-CAM wasn't run in that cell, and its energies at those charges are given the same changes.", "As the Fermi level rises through the gap, the defect's charge goes from +1 to 0. (+1/0) isn't settled: at a charge of 0, not every starting structure settled in the search for a distortion that traps its electron. It isn't known whether the defect can turn negative.", "Counting from the valence-band top, the study from r²SCAN+rVV10's energies, in HSE06's gap of 0.4 eV, has (+1/0) not settled.", "At a charge of +1, its 4 nearest In (at first 2.82 Å away) move by up to 0.6 Å outwards and 0.5 Å inwards.", "At a charge of −1 it can rearrange, but the best such structure that was found misses being stable by 0.59 eV where it comes nearest: its 4 nearest In (at first 2.82 Å away) move by up to 0.3 Å outwards and 0.9 Å inwards.", "The defect's own relaxation in DD-RSH-CAM gained 0.03 eV at +1, 0.36 eV at 0, 0.04 eV at −1, 0.06 eV at −2 and 0.05 eV at −3.", "These further numbers aren't settled. By DD-RSH-CAM's own states, at +1, 0, −1, −2 and −3, (+1/0) lies 0.16 eV inside the conduction band.", "The remaining notes are on the crystal's structure and ground state.", "In r²SCAN+rVV10, a gap as narrow as this crystal's is often half the real one, or less."]}, "run_times": {"this_property": ["Our DFT code, r²SCAN DFPT permittivity and Born charges with their ground state (2 atoms, 8×8×8 k-mesh, 13×13×13 k-mesh for the density and further k-points of its own for the field's response): 20 s on 4 vCPUs (Intel Xeon).", "Our DFT code, RPA@r²SCAN dielectric matrix at one q-point with its ground state (2 atoms, 2×2×2 k-mesh, 622 empty bands, 150 eV screening cutoff): 5 s on 4 vCPUs (Intel Xeon).", "Our DFT code, DD-RSH-CAM single point (2 atoms, 6×6×6 k-mesh): 8 s on 16 vCPUs (Intel Xeon).", "Our DFT code, DD-RSH-CAM's screened stand-in single point with band energies (2 atoms, 6×6×6 k-mesh, bands at 2 k-points): 13 s on 16 vCPUs (Intel Xeon).", "Our DFT code, r²SCAN single point, 2 runs (2 atoms): 3 s (8×8×8 k-mesh) and 7 s (5×5×5 k-mesh) on 4 vCPUs (Intel Xeon).", "Our DFT code, r²SCAN single point with band energies, 4 runs (2 atoms, 7×7×7 k-mesh): from 4 s (bands at 4 k-points) to 12 s (bands at 2 k-points) on 4 vCPUs (Intel Xeon), summing to 30 s.", "Our DFT code, HSE06 single point (2 atoms, 6×6×6 k-mesh): 5 s on 16 vCPUs (Intel Xeon).", "Our DFT code, HSE06 single point with band energies, 3 runs (2 atoms, 6×6×6 k-mesh, bands at 2 k-points): 9 to 46 s each on 16 vCPUs (Intel Xeon), summing to 65 s.", "Our DFT code, r²SCAN DFPT permittivity and Born charges with their ground state (2 atoms, 5×5×5 k-mesh): 37 s on 4 vCPUs (Intel Xeon).", "Our DFT code, r²SCAN DFPT Γ-point phonons with their ground state (2 atoms, 5×5×5 k-mesh): 40 s on 4 vCPUs (Intel Xeon).", "pydefect, finite-size charge corrections, 27 runs: 2 to 3 s each on 4 vCPUs (AMD EPYC), summing to 56 s.", "Its runs, timed or not, include those on the perfect crystal, and the semilocal search for the defect's structures."]}}